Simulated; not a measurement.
{"formula": "SrAlSi", "space_group": "P-6m2", "property": "surface energy and work function", "of": {"face": "(0 0 0 1)", "terminations": ["Sr, with AlSi at 2.38 Å beneath it as cut", "AlSi, with Sr at 2.38 Å beneath it as cut"]}, "method": {"name": "r²SCAN on a slab", "program": "dft", "known_error": "In our r²SCAN tests, work functions were 0.2 eV too low on average and up to 0.7 (37 faces of 16 crystals), and five elements' mean surface energies within 21% of measurement; compounds' are untested."}, "notes": ["The surface stress is rough: in our test on one face of a metal, it went from 0.8 to 1.9 N/m with the mesh and the thickness.", "The cut breaks 19.1 Sr–Al (3.42 Å) and 19.1 Sr–Si (3.42 Å) bonds per nm², for the two new faces together.", "The slab's two sides differ, so its energy and stress are their means, and any pair of numbers is in the order of the terminations.", "The slab is bare and stoichiometric. A learned potential (PET-OMat) chose its cut and starting positions, from which r²SCAN relaxed it, with its middle held. A reconstruction may have been missed, and no other thickness was tried."], "structure": {"cell": {"a": 4.257, "c": 4.763}, "sites": [["Sr", "1a", 0, 0, 0], ["Al", "1d", "1/3", "2/3", 0.5], ["Si", "1f", "2/3", "1/3", 0.5]], "relaxed_in": "r²SCAN", "starting_structure": "a calculated one from the Materials Project", "slab": {"atoms": 9, "thickness_A": 14.3, "surface_cell": {"a": 4.26, "b": 4.26, "gamma": 120.0}}}, "values": {"mean_surface_energy_J_per_m2": 0.9, "work_function_eV": [3.08, 4.6], "mean_tensile_surface_stress_averaged_over_directions_N_per_m": 1.1, "outer_atoms_move_out_from_slab_middle_A": [{"Sr": 0.02}, {"Al": 0.24, "Si": -0.05}]}, "ground_state": {"method": "r²SCAN", "program": "dft", "energy_above_hull_meV_per_atom": 0, "magnetic_order": "none"}, "notes_on_the_results": {"notes": ["Another cut of this face gives 1.04 J/m²."]}, "run_times": {"this_property": ["The learned potential PET-OMat, first guess at the structure, which DFT may not use (3 atoms): 10 s on 4 vCPUs (AMD EPYC).", "The learned potential PET-OMat, screening and relaxations of candidate slabs, 3 runs (at most 112 atoms): from 19 s (1 face) to 86 s (12 faces) on 16 vCPUs, summing to 2.2 min.", "r²SCAN relaxation in a fixed cell (15 atoms, 81 k-points, cell with vacuum, 5 steps): 4 s on one H100 GPU.", "r²SCAN relaxation in a fixed cell, 4 runs (cell with vacuum): from 12 s (9 atoms, 81 k-points, 6 steps) to 33 s (24 atoms, 36 k-points, 5 steps) on 16 vCPUs (AMD EPYC), summing to 1.7 min.", "r²SCAN single point, 5 runs: from 14 s (3 atoms, 2,366 k-points) to 2.7 min (15 atoms, 169 k-points, cell with vacuum) on 4 vCPUs, summing to 5.5 min.", "r²SCAN single point, 4 runs: from 13 s (6 atoms, 1,456 k-points) to 35 s (18 atoms, 104 k-points, cell with vacuum) on 16 vCPUs (AMD EPYC), summing to 1.7 min.", "Together these used 1.9 vCPU-hours and 4 s of an H100.", "These runs were for 5 cuts of its faces together."]}}